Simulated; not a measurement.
{"formula": "Sr2CoIr", "space_group": "R3m", "property": "electric field gradients and quadrupole couplings", "method": {"name": "r²SCAN+rVV10", "program": "dft", "known_error": "These runs use the DFT code's usual PAW data, as the ground state did."}, "notes": ["The gradients are for atoms at rest. Vzz is the tensor's principal value of largest size. A coupling is the size of eQVzz/h, for the isotope's tabulated quadrupole moment Q (Stone, IAEA, INDC(NDS)-0833, 2021). A site's number counts its element's sites in the structure's order.", "Spin–orbit coupling is left out, which can move the gradients at and beside Ir. In our tests it moved some heavy elements' by next to nothing, and Bi's in Bi₂Se₃ by over half.", "The gradients are those of the magnetic state, whose order, uneven filling of the orbitals or slight distortion can give a site a gradient or an asymmetry that the structure's symmetry forbids. Where it makes a site's atoms differ, the largest is given. An NQR line leaves out the hyperfine field of that order, which would split it.", "The remaining notes are on the crystal's structure and ground state.", "r²SCAN puts the magnetic metals Cr, Fe and Co too low in energy beside many of their compounds, so one that has been made can seem unstable, most of all where that element is among its competing phases.", "r²SCAN+rVV10 can give a metal moments that are too large, or that the real one lacks, and can choose the wrong order."], "caution": "Some of these results are doubtful; see the notes after them.", "values": {"sites": {"Sr1": {"Vzz_1e21_V_per_m2": -3.23, "asymmetry": 0.0, "isotope": "87Sr", "quadrupole_coupling_size_MHz": 23.9, "highest_NQR_line_MHz": 3.98}, "Sr2": {"Vzz_1e21_V_per_m2": -3.22, "asymmetry": 0.0, "isotope": "87Sr", "quadrupole_coupling_size_MHz": 23.7, "highest_NQR_line_MHz": 3.95}, "Co": {"Vzz_1e21_V_per_m2": 3.19, "asymmetry": 0.0, "isotope": "59Co", "quadrupole_coupling_size_MHz": 32.4, "highest_NQR_line_MHz": 6.95}, "Ir": {"Vzz_1e21_V_per_m2": 2.69, "asymmetry": 0.0, "Vzz_axis": "along c", "isotope": "191Ir", "quadrupole_coupling_size_MHz": 53.1, "highest_NQR_line_MHz": 26.5}}}, "structure": {"cell": {"a": 4.109, "c": 24.706}, "sites": [["Sr", "3a", 0, 0, 0], ["Sr", "3a", 0, 0, 0.1713], ["Co", "3a", 0, 0, 0.4189], ["Ir", "3a", 0, 0, 0.7524]], "relaxed_in": "r²SCAN+rVV10", "starting_structure": "a calculated one from the Alexandria database"}, "ground_state": {"method": "r²SCAN+rVV10", "program": "dft", "energy_above_hull_meV_per_atom": 47, "magnetic_order": "antiferromagnetic"}, "notes_on_the_results": {"notes": ["By Löwdin's projections in the DFT code, Ir's d orbitals hold 8.14 electrons, and dxy + dx²−y² − (dxz + dyz)/2 − dz² is −0.19, with z along the axis of Vzz. These counts move charge from anions to cations, so they compare only between sites with like neighbours, and to about 0.03 electron. A positive imbalance makes Vzz more positive, but uneven p orbitals, which aren't counted, often outweigh it.", "The gradient at Ir is less sure than the known error says.", "At Sr1, Sr2 and Co, a coarser mesh of k-points may change the gradient by up to a quarter, or by 0.04 × 10²¹ V/m² where it is small.", "The remaining notes are on the crystal's structure and ground state.", "Against the structure on which the magnetic orders were first compared, the lowest one's relaxation strains the crystal by up to 2.1%."]}, "run_times": {"this_property": ["r²SCAN+rVV10 single point with electric field gradients (8 atoms, 1,600 k-points, spin-polarised): 80 s on 16 vCPUs (Intel Xeon).", "r²SCAN+rVV10 single point with electric field gradients on a coarser k-mesh as a check (8 atoms, 1,024 k-points, spin-polarised): 2.5 min on 4 vCPUs (Intel Xeon).", "r²SCAN+rVV10 single point (8 atoms, 1,024 k-points, spin-polarised): 57 s on 16 vCPUs (AMD EPYC).", "Together these used 47 vCPU-minutes."]}}